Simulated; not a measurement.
{"formula": "ZrP2S6", "space_group": "R3", "property": "Bader charges", "method": {"name": "r²SCAN+rVV10, with Bader's analysis of the density", "program": "our DFT code", "known_error": "In our tests on over 100 crystals, our DFT code's and VASP's mean charges of an element differed by 0.01 e in the median, and by about 0.3 e at most, in perchlorates, where our DFT code's match a calculation with all the electrons."}, "notes": ["A Bader charge is not an oxidation state: in a salt it's usually smaller, and in an alloy it also counts how the atoms share the space.", "Our own script averages the atoms' charges, and gives any maximum of the density on a bond between two like atoms of a non-metal or metalloid to those atoms.", "The remaining notes are on the crystal's structure and ground state.", "The gap in r²SCAN+rVV10 is typically 20 to 30% too narrow, by our tests."], "caution": "The crystal's structure or ground state is in some doubt; see the notes after the results.", "values": {"mean_charges_e": {"Zr": 2.18, "P": 1.33, "S": -0.81}, "mean_basin_volumes_Å3": {"Zr": 13.0, "P": 10.9, "S": 29.6}}, "structure": {"cell": {"a": 6.161, "c": 19.388}, "sites": [["Zr", "3a", 0, 0, 0], ["P", "3a", 0, 0, 0.2763], ["P", "3a", 0, 0, 0.3894], ["S", "9b", 0.0316, 0.3372, 0.0848], ["S", "9b", 0.0341, 0.699, 0.9143]], "relaxed_in": "r²SCAN+rVV10", "starting_structure": "a calculated one from the Alexandria database"}, "ground_state": {"method": "r²SCAN+rVV10", "program": "our DFT code", "energy_above_hull_meV_per_atom": 11, "magnetic_order": "none"}, "notes_on_the_results": {"notes": ["The remaining notes are on the crystal's structure and ground state.", "The crystal lies 11 meV per atom above another structure of this formula, one from the Materials Project in space group P4_2/m."]}, "run_times": {"this_property": ["Our DFT code, r²SCAN+rVV10 single point with Bader charges (9 atoms, 200 k-points): 40 s on 4 vCPUs (AMD EPYC)."]}}